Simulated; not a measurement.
{"formula": "Ag3MnF6", "space_group": "P2_1/c", "property": "refractive index and optical absorption", "method": {"name": "r²SCAN+U by independent particles, moved to HSE06's gap, without excitons, local fields, phonons or spin–orbit coupling", "program": "dft", "known_error": "We have no test on magnets, and in our tests on 54 other crystals with direct gaps over 1.2 eV, it missed the refractive index measured below the gap by 3% on average."}, "notes": ["The onsets share the error of HSE06's gap. In our tests on 44 magnetic insulators of 3d metals, HSE06 missed the measured gap, mostly an edge of absorption, by 0.7 eV on average, and was usually too wide.", "The remaining notes are on the crystal's structure and ground state.", "In our tests on five chlorides and bromides, the gap in r²SCAN with a U was up to 1.5 eV too narrow. We have tested no fluoride, whose gap may be several eV too narrow.", "r²SCAN+U can choose the wrong magnetic order, or give one to a crystal that really has none."], "caution": "Some of these results are doubtful; see the notes after them.", "values": {"refractive_index_at_long_wavelengths": 1.77, "electronic_permittivity": 3.12, "refractive_index_at_589_nm": 1.83, "refractive_index_at_589_nm_by_polarisation": {"at 7° from a": 1.77, "along b": 1.86, "nearly perpendicular to the ab plane": 1.86}, "birefringence_at_long_wavelengths": 0.071, "birefringence_at_589_nm": 0.093, "abbe_number": 13, "onset_of_direct_absorption_at_1_per_μm_eV": 2.95, "onset_above_band_gap_eV": 0.18, "onset_of_direct_absorption_at_10_per_μm_eV": 3.65, "direct_absorption_at_589_nm_per_μm": 0, "efficiency_of_an_ideal_solar_cell_0.5_μm_thick_by_direct_absorption_percent": 5.1}, "structure": {"cell": {"a": 5.83, "b": 6.022, "c": 9.174, "beta": 120.79}, "sites": [["Ag", "2a", 0, 0, 0], ["Ag", "4e", 0.1971, 0.0793, 0.7411], ["Mn", "2d", 0.5, 0, 0.5], ["F", "4e", 0.1453, 0.1705, 0.4401], ["F", "4e", 0.3093, 0.7342, 0.4412], ["F", "4e", 0.4145, 0.0421, 0.2748]], "relaxed_in": "r²SCAN+U (U = 1.7 eV on Mn)", "starting_structure": "a calculated one from the Alexandria database"}, "ground_state": {"method": "r²SCAN+U", "program": "dft", "energy_above_hull_meV_per_atom": 8, "magnetic_order": "ferromagnetic", "kind_of_order_is_decided_in_this_method": false}, "notes_on_the_results": {"notes": ["Every transition is moved up by 1.56 eV, which makes the least direct gap 2.77 eV, as in HSE06. That is also its band gap.", "The transition across r²SCAN+U's least direct gap, at Γ, is forbidden or nearly so: its Kane energy 2|p|²/m is under 0.01 eV. No transition at that point up to 3.0 eV higher has a mean Kane energy of 1 eV.", "The polarisations' onsets lie close together: their spread, from where one reaches 1 per μm to where all do, is 0.06 eV.", "Up to 10 eV, the mean ε₂, smoothed by 0.1 eV, has peaks of 0.83 at 3.2 eV, 1.7 at 3.9 eV, 1.9 at 6.9 eV and 2.4 at 8.2 eV.", "Sunlight (AM1.5G) offers 3.4 mA/cm² above the band gap of 2.77 eV, of which a film 500 nm thick on a mirror, with no reflection at its front, absorbs 2.3. With only the radiative loss of a perfect absorber with that gap, a film's efficiency would be 5.1%. That is as uncertain as the absorption near the edge.", "The shift exceeds the gap that it corrects, so the strength of the absorption near the edge is uncertain. Where that absorption is strong, the index is uncertain too, even at long wavelengths. In a magnet one shift for all transitions is crude, and those within an ion's own shell, which colour many such crystals, are missing.", "The remaining notes are on the crystal's structure and ground state.", "The magnetic order is undecided, since the lowest states are too close to rank with confidence.", "The gap depends on the order: in r²SCAN+U and on the same k-points, another state, with opposed spins and no net moment, has a gap that is 0.23 eV wider."]}, "run_times": {"this_property": ["HSE06 single point with band energies (20 atoms, 30 k-points, bands at 6 k-points, spin-polarised): 60 s on 16 vCPUs (AMD EPYC).", "r²SCAN+U single point with independent-particle optics (20 atoms, 144 k-points, 188 bands, k·p interpolation between the k-points, spin-polarised): 78 s on 16 vCPUs (AMD EPYC).", "r²SCAN+U single point with independent-particle optics (20 atoms, 144 k-points, 1 k-point for the optics, 36 empty bands, spin-polarised): 67 s on 16 vCPUs (AMD EPYC).", "Together these used 55 vCPU-minutes."]}}